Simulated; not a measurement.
{"material": "amorphous ZrO₂", "defect": "W in place of Zr", "method": "These results are calculated by density functional theory, in the hybrid HSE06 unless a key names another functional. The film is modelled by 6 periodic cells, with no surface, which were chosen from 12 for a low energy and a wide gap. First the learned potential PET-MAD-S 1.6 quenched them from the melt at about 70 K/ps, with springs to keep hot anions from pairing. r²SCAN then aged each by keeping whichever of over 100 local disturbances lowered it, and r²SCAN+rVV10 relaxed it to zero stress. Plain r²SCAN then relaxed its atoms once more. Each site is a random Zr atom of a cell. The film only relaxes about the defect, and isn't melted or annealed with it, so an impurity that was there during growth may be bonded otherwise. Our plane-wave PAW DFT code relaxed each charge at fixed volume and spin, first in r²SCAN (500 eV) from distorted starts and from the neighbouring charges' structures, and then in HSE06 (450 eV) from the best of those, at Γ. Spin–orbit coupling and zero-point motion are left out. Charged cells have Kumagai and Oba's correction, and vertical levels that of Gake et al., both in our own code, with the film's dielectric constants from perturbation theory in r²SCAN, at Γ in one to three of its cells.", "known_error": "In our tests, mostly on vacancies, H and main-group guests in oxides and nitrides, a site's thermodynamic level in HSE06 moved by 0.05 eV in VASP at the same structures (root mean square), by 0.2 in a cell four times as large, and by 0.2 with 60% more starts, which moved a mean of six sites by 0.1. Most hardly moved, and a few by 1 eV or more. Those starts moved HSE06's vertical levels by 0.4 eV, and formation energies in both HSE06 and r²SCAN by 0.2, apart from two sites in Si₃N₄. Where we compared them, HSE06's gaps of such cells lay from about 1.5 eV under measured ones (SiO₂ and AlN) to about 1 over (Nb₂O₅), so whether a level near an edge is in a real film's gap isn't settled.", "check_against_measurements": "In HSE06, eleven vertical levels in amorphous oxides were 0.9 eV from measured absorption, photoemission and detrapping energies (root mean square), which misses our bar of 0.6, though an absorption also has the attraction that these leave out. The error in a change was 1.2 eV, against 2.1 for predicting none. HSE06's thermodynamic levels in two silicate glasses failed against redox potentials in melts: under 80% of pairs were in order, and changes were worse than predicting none. A melt compensates each charge and these cells don't, and the errors follow the defect's charge, by about 1 eV for each unit.", "definitions": "A level is the Fermi level at which two relaxed charges are equal in energy, whatever barrier lies between them. A vertical level keeps the atoms of its first charge, and has no attraction between electron and hole. Each method's edges are its own highest filled and lowest empty levels of the same cell with nothing added. They can be tail states, and they and the film's own traps can lie on the miscoordinated atoms that a fast quench leaves. U is the level at which a charge gains an electron less that at which it loses one. It is given only at sites where every carrier is on or beside the defect, and the spin on the W changes in both steps with no bond between anions made or broken, so its mean needn't be the difference of the mean levels. A carrier counts as spread if under about half of it lies in a sphere of 15 atoms' volume. So small a cell can't hold a shallow, hydrogen-like state. A state with no unpaired electron is spin-restricted. Each method has its own state of each charge, which is the lowest that it found, except that one with a spread carrier has to be 0.7 eV lower to count, and one with a carrier trapped elsewhere 0.5 eV. Charges that weren't tried can be lower, as the film itself can trap further carriers. A bond is any contact within 0.45 Å of the covalent radii's sum that no third atom bridges at over 80°. Formation energies have the Fermi level at the method's own valence edge, and exchange atoms with bcc W and ω-Zr. They leave out what the glass itself gained, where undoing the defect shows a gain. If the W held all the change, its formal valence would be the charge plus 4. An atom's spin or share is that in its Voronoi cell.", "charges_tried": ["+2", "+1", "0", "−1"], "site": "1 of 6", "place_angstrom": [0.27, 10.77, 0.55], "bonds_of_the_Zr_that_was_there_in_r2scan": "O at 2.03, O at 2.06, O at 2.07, O at 2.10, O at 2.13, O at 2.23 Å", "the_host_cells_atoms_by_number_of_bonds_in_r2scan": {"O": {"2": 1, "3": 48, "4": 23}, "Zr": {"5": 1, "6": 12, "7": 23}}, "structure_before_relaxing_made_from_the_r2scan_host": {"lattice_angstrom": [[10.781, -0.243, 0.271], [-0.239, 11.402, 0.036], [0.272, 0.034, 10.858]], "positions_angstrom": {"O1": [11.08, 0.84, 10.55], "O2": [0.97, 1.37, 7.25], "O3": [10.12, 6.13, 8.56], "O4": [5.57, 4.63, 1.1], "O5": [1.54, 9.35, 1.35], "O6": [9.0, 8.12, 9.72], "O7": [5.75, 11.24, 7.45], "O8": [2.54, 5.81, 5.42], "O9": [9.94, 6.13, 0.72], "O10": [10.01, 3.56, 1.99], "O11": [0.52, 10.02, 9.43], "O12": [8.1, 4.27, 5.64], "O13": [11.04, 8.69, 3.85], "O14": [5.45, 4.95, 3.89], "O15": [10.36, 9.97, 7.36], "O16": [4.99, 7.62, 0.93], "O17": [-0.52, 7.84, 6.15], "O18": [5.62, 1.86, 1.36], "O19": [8.41, 4.07, 10.84], "O20": [6.07, 11.73, 3.92], "O21": [2.15, 5.17, 8.2], "O22": [10.06, 2.67, 4.63], "O23": [7.68, 6.67, 6.72], "O24": [0.89, 3.88, 10.21], "O25": [4.41, 1.62, 6.08], "O26": [2.54, 5.73, 0.32], "O27": [3.29, 10.88, 4.7], "O28": [9.12, -0.2, 4.6], "O29": [1.23, 0.35, 2.14], "O30": [2.76, -0.11, 10.47], "O31": [3.28, 3.02, 0.6], "O32": [5.83, 7.79, 3.59], "O33": [5.27, 1.02, 9.83], "O34": [-0.43, 5.56, 4.37], "O35": [0.93, 6.89, 2.11], "O36": [8.14, 5.87, 2.97], "O37": [4.39, 6.22, 8.71], "O38": [1.71, 8.08, 8.19], "O39": [9.53, 9.22, 1.45], "O40": [6.79, 6.54, 9.44], "O41": [3.18, 8.34, 5.77], "O42": [7.19, 1.91, 5.92], "O43": [7.02, 2.24, 8.62], "O44": [8.09, 4.61, 8.17], "O45": [1.83, 4.36, 2.76], "O46": [7.95, 9.43, 6.35], "O47": [5.34, 3.95, 9.29], "O48": [3.11, 2.7, 8.68], "O49": [8.62, 0.52, 7.54], "O50": [9.14, 12.41, 2.06], "O51": [3.34, 8.42, 10.37], "O52": [5.46, 3.86, 6.73], "O53": [7.6, 7.27, 0.99], "O54": [1.35, 13.51, 4.16], "O55": [4.26, 8.84, 8.1], "O56": [7.71, 1.47, 0.09], "O57": [8.6, 8.17, 4.15], "O58": [2.2, 3.26, 6.22], "O59": [4.01, -0.4, 2.04], "O60": [6.9, -1.09, 1.78], "O61": [2.76, 11.06, 7.49], "O62": [4.19, 2.66, 3.62], "O63": [8.66, 10.75, 9.94], "O64": [9.89, 2.33, 8.91], "O65": [3.8, 6.16, 2.57], "O66": [6.35, 9.64, 9.93], "O67": [5.17, 6.74, 6.21], "O68": [7.3, 2.79, 3.3], "O69": [0.91, -0.24, 4.74], "O70": [3.38, 8.62, 3.16], "O71": [10.54, 3.9, 6.92], "O72": [5.75, 9.67, 5.21], "Zr73": [6.19, 6.28, 2.16], "Zr74": [4.95, 2.17, 7.93], "Zr75": [7.76, 9.18, 0.33], "Zr76": [7.16, 0.15, 9.12], "Zr77": [3.02, 6.83, 7.28], "Zr78": [8.75, 6.02, 10.06], "Zr79": [9.77, 7.43, 2.54], "Zr80": [10.62, 0.96, 3.77], "Zr81": [2.57, 9.82, 9.11], "Zr82": [2.13, -1.22, 3.24], "Zr83": [5.73, 3.05, 4.8], "Zr84": [5.13, 9.99, 3.16], "Zr85": [10.4, 0.12, 8.64], "Zr86": [6.22, 5.5, 7.68], "Zr87": [3.86, 4.08, 2.33], "Zr88": [1.07, 3.33, 8.03], "Zr89": [9.64, 2.4, 0.26], "Zr90": [5.27, 7.92, 9.79], "Zr91": [7.38, -0.11, 5.74], "Zr92": [3.96, 6.89, 4.46], "Zr93": [7.01, 7.96, 5.35], "Zr94": [8.51, 2.8, 7.26], "Zr95": [2.76, 7.63, 1.37], "Zr96": [10.51, 8.19, 8.39], "Zr97": [3.4, 4.5, 9.7], "Zr98": [1.14, 4.1, 4.72], "Zr99": [0.68, 5.1, 1.08], "Zr100": [4.07, 1.07, 11.47], "Zr101": [4.12, 10.05, 6.43], "Zr102": [8.82, 4.11, 3.72], "Zr103": [6.63, 3.13, 10.69], "Zr104": [2.4, 1.22, 5.74], "Zr105": [7.3, 1.0, 2.21], "Zr106": [9.49, 5.68, 6.56], "Zr107": [9.9, 9.42, 5.4], "W108": [0.27, 10.77, 0.55]}}, "gap_in_hse06_ev": 5.28, "gap_in_r2scan_ev": 4.11, "levels": [{"charges": "+2/+1", "above_valence_edge_in_hse06_ev": 2.89, "below_conduction_edge_in_hse06_ev": 2.39, "above_valence_edge_in_r2scan_ev": 2.34}, {"charges": "+1/0", "above_valence_edge_in_hse06_ev": 3.58, "below_conduction_edge_in_hse06_ev": 1.7, "above_valence_edge_in_r2scan_ev": 2.93}, {"charges": "0/−1", "above_valence_edge_in_hse06_ev": 4.13, "below_conduction_edge_in_hse06_ev": 1.15, "above_valence_edge_in_r2scan_ev": 3.39}], "vertical_levels": [{"from_charge": "+2", "to_charge": "+1", "above_valence_edge_in_hse06_ev": 4.08, "below_conduction_edge_in_hse06_ev": 1.2}, {"from_charge": "+1", "to_charge": "+2", "above_valence_edge_in_hse06_ev": 1.88, "below_conduction_edge_in_hse06_ev": 3.4}, {"from_charge": "+1", "to_charge": "0", "above_valence_edge_in_hse06_ev": 4.5, "below_conduction_edge_in_hse06_ev": 0.78}, {"from_charge": "0", "to_charge": "+1", "above_valence_edge_in_hse06_ev": 2.65, "below_conduction_edge_in_hse06_ev": 2.63}, {"from_charge": "0", "to_charge": "−1", "above_valence_edge_in_hse06_ev": 4.99, "below_conduction_edge_in_hse06_ev": 0.29}, {"from_charge": "−1", "to_charge": "0", "above_valence_edge_in_hse06_ev": 3.24, "below_conduction_edge_in_hse06_ev": 2.05}], "u_by_charge_in_hse06_ev": {"+1": 0.69, "0": 0.55}, "states_in_hse06": [{"charge": "+2", "unpaired_electrons": 0, "lowest_of_the_charges_tried_at_fermi_levels": "below 2.89 eV", "formation_energy_in_r2scan_ev": 0.49, "correction_included_in_hse06_ev": 0.28, "bonds_of_the_added_W": "O at 1.76, O at 1.87, O at 1.89, O at 1.90, O at 1.97, O at 2.11 Å", "unpaired_electrons_tried_in_either_method": [0], "starts": {"HSE06": 1, "r²SCAN": 7}, "largest_force_ev_per_angstrom": 0.02, "relaxed_positions_of_atoms_that_moved_over_0.15_angstrom": {"O1": [11.05, 0.71, 10.71], "O4": [5.71, 4.71, 1.13], "O5": [1.41, 9.38, 1.22], "O6": [9.04, 8.0, 9.9], "O9": [9.88, 5.96, 0.72], "O14": [5.27, 5.01, 3.93], "O16": [5.81, 7.81, 0.76], "O29": [1.07, 0.29, 2.04], "O34": [-0.48, 5.62, 4.22], "O36": [8.07, 5.66, 3.0], "O39": [9.57, 9.84, 1.22], "O50": [9.0, 12.59, 2.19], "O51": [3.6, 8.48, 10.56], "O53": [8.08, 7.71, 1.73], "O57": [8.63, 7.92, 4.43], "O65": [3.98, 6.33, 2.37], "O66": [6.4, 9.63, 9.77], "Zr73": [6.34, 6.41, 2.19], "Zr78": [8.85, 5.88, 9.95], "Zr79": [9.69, 7.11, 2.85], "Zr102": [8.78, 3.94, 3.74]}}, {"charge": "+1", "unpaired_electrons": 1, "carriers": "on or beside the defect", "lowest_of_the_charges_tried_at_fermi_levels": "above 2.89 eV and below 3.58 eV", "formation_energy_in_r2scan_ev": 2.83, "correction_included_in_hse06_ev": 0.08, "bonds_of_the_added_W": "O at 1.91, O at 1.93, O at 1.94, O at 1.95, O at 2.03, O at 2.04 Å", "atoms_with_most_spin": [{"atom": "W108", "spin": 0.69}], "unpaired_electrons_tried_in_either_method": [1], "starts": {"HSE06": 1, "r²SCAN": 7}, "largest_force_ev_per_angstrom": 0.027, "relaxed_positions_of_atoms_that_moved_over_0.15_angstrom": {"O1": [11.02, 0.66, 10.73], "O29": [1.11, 0.25, 2.07], "O39": [9.7, 9.35, 1.31], "O50": [9.06, 12.56, 2.17], "O53": [7.72, 7.44, 1.18], "W108": [0.4, 10.67, 0.49]}}, {"charge": "0", "unpaired_electrons": 2, "carriers": "on or beside the defect", "lowest_of_the_charges_tried_at_fermi_levels": "above 3.58 eV and below 4.13 eV", "formation_energy_in_r2scan_ev": 5.77, "bonds_of_the_added_W": "O at 1.97, O at 1.98, O at 2.04, O at 2.05, O at 2.05, O at 2.08 Å", "atoms_with_most_spin": [{"atom": "W108", "spin": 1.41}, {"atom": "O29", "spin": 0.1, "from_the_added_atom_angstrom": 2.0, "bonds": "W at 2.04, Zr at 2.08, Zr at 2.10 Å"}], "other_minima": [{"uncorrected_energy_over_this_in_hse06_ev": 0.25, "unpaired_electrons": 0}], "unpaired_electrons_tried_in_either_method": [0, 2], "starts": {"HSE06": 2, "r²SCAN": 10}, "largest_force_ev_per_angstrom": 0.042, "relaxed_positions_of_atoms_that_moved_over_0.15_angstrom": {"O1": [11.01, 0.68, 10.69], "O39": [9.65, 9.28, 1.36], "O50": [9.07, 12.55, 2.15], "W108": [0.45, 10.68, 0.47]}}, {"charge": "−1", "unpaired_electrons": 3, "carriers": "on or beside the defect", "lowest_of_the_charges_tried_at_fermi_levels": "above 4.13 eV", "formation_energy_in_r2scan_ev": 9.15, "correction_included_in_hse06_ev": 0.08, "bonds_of_the_added_W": "O at 2.04, O at 2.06, O at 2.08, O at 2.10, O at 2.10, O at 2.17 Å", "atoms_with_most_spin": [{"atom": "W108", "spin": 2.08}, {"atom": "O5", "spin": 0.12, "from_the_added_atom_angstrom": 2.0, "bonds": "Zr at 2.04, W at 2.04, Zr at 2.08 Å"}, {"atom": "O11", "spin": 0.11, "from_the_added_atom_angstrom": 2.1, "bonds": "Zr at 2.08, W at 2.10, Zr at 2.19, Zr at 2.25 Å"}, {"atom": "O29", "spin": 0.11, "from_the_added_atom_angstrom": 2.1, "bonds": "W at 2.06, Zr at 2.07, Zr at 2.09 Å"}], "other_minima": [{"uncorrected_energy_over_this_in_hse06_ev": 0.27, "unpaired_electrons": 1}], "unpaired_electrons_tried_in_either_method": [1, 3], "starts": {"HSE06": 2, "r²SCAN": 10}, "largest_force_ev_per_angstrom": 0.041, "relaxed_positions_of_atoms_that_moved_over_0.15_angstrom": {"O1": [10.98, 0.74, 10.61], "O50": [9.06, 12.55, 2.14], "W108": [0.46, 10.67, 0.46]}}]}